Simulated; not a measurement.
{"property": "migration barrier of a dopant or an impurity", "host": "Sc2O3", "host_structure": "bixbyite", "guest": "Be", "defect": "interstitial Be", "charge": 2, "unpaired_electrons": 0, "choice_of_charge": "Only this charge was tried. It needn't be the stable one at a given Fermi level.", "definition": "The highest point of the lowest path that was found on which the guest can travel without end in at least one direction, counted from the defect's lowest form (a form is a relaxed local minimum), at a fixed charge and spin. As for diffusion in equilibrium, the path needn't pass through that form, though a guest that starts there has to get out of it first. The guest may take a host atom's site while that atom stays beside it (within 3.3 Å for the lowest form, unless the path has a lower one, and about 4.7 Å on the way, or 0.3 Å more in the larger cell). It leaves out the energy to form the defect, and any trapping at others.", "method": "Plane-wave PAW DFT in our DFT code, on the host's r²SCAN lattice, with the supercell fixed and all atoms free. Forms were relaxed from many starts and joined by climbing-image elastic bands, in r²SCAN at 420 eV, in 80 sites with one mean-value k-point. The search then went on from its low forms and hops in 320 sites with the Γ point. In all it took 80 relaxations and 51 bands in r²SCAN. r²SCAN's barrier is from single points on the deciding structures, at 520 eV with one mean-value k-point. HSE06's adds to each of those the change from r²SCAN to HSE06 in the 80-site cell, where both relaxed the forms and the bands. HSE06 had no search of its own. The barrier has no spin polarisation. Single points at 420 eV, with the searches' k-points, then tested the lowest form and the highest saddle against r²SCAN's triplet and, if that lay under 2.5 eV above, against a start with opposite spins. Warnings about magnetism can come from those. A charged cell has a uniform background, and no correction, which would nearly cancel in a barrier. There is no zero-point, thermal, spin–orbit or added dispersion term.", "known_errors": "Against measured barriers of interstitials, r²SCAN missed 13 in covalent semiconductors, mostly silicon, by 0.11 eV on average (at worst 0.75 too low); 5 of H, Li and He in TiO₂, SnO₂ and In₂O₃ by 0.42 eV on average (at worst 1.15 too low); and 10 loosely measured ones, most in nitrides, by 0.43 eV on average (at worst 1.15 too low). HSE06 did about as well. None was of a halogen or in HfO₂, ZrO₂ or Al₂O₃, and a measured barrier can include trapping or be along a harder direction. The search can miss a lower form or path. A second one, with other random starts and twice the effort, moved 3 of 97 barriers by over 0.1 eV. VASP, on the same structures, came within 0.02 eV of 18 r²SCAN barriers of closed-shell defects in hosts with a gap, on average, and 0.11 at worst.", "migration_barrier_eV": {"r2SCAN": 1.63, "HSE06": 1.78}, "r2SCAN_barrier_is_for_travel": "in all three dimensions", "directions": {"about": "These are r²SCAN's as relaxed, and those by extent count from form A. Directions and planes are in the conventional cell, and stand for their equivalents, which together may span more dimensions than one path does. All but the lowest had a lighter search, and so are upper bounds.", "r2SCAN_barriers_by_extent_of_travel_eV": {"in all three dimensions": 1.63}}, "path": {"about": "Structures and energies here are r²SCAN's as relaxed, before the final single points, and energies count from form A. A letter stands for all of a form's copies by symmetry, and a hop may be taken either way. Up to five of the lowest forms are listed, with those on the path. Other atoms than those named may lie well off their sites.", "forms": {"A": {"r2SCAN_energy_eV": 0.0, "is": "Be between the sites. Nearest to the guest are 4 O at 1.59 to 1.69 Å."}, "B": {"r2SCAN_energy_eV": 1.4, "is": "Be between the sites. Nearest to the guest are 3 O at 1.57 Å."}, "C": {"r2SCAN_energy_eV": 1.55, "is": "Be between the sites. Nearest to the guest are 3 O at 1.60 to 1.61 Å."}, "D": {"r2SCAN_energy_eV": 1.6, "is": "Be between the sites. Nearest to the guest are 4 O at 1.65 to 1.69 Å."}, "E": {"r2SCAN_energy_eV": 1.69, "is": "Be between the sites. Nearest to the guest are 3 O at 1.58 to 1.59 Å."}}, "hops": [{"hop": 1, "between": ["A", "C"], "largest_moves": "Be by 1.9 Å", "r2SCAN_energies_along_it_eV": [0.0, 0.16, 0.68, 1.63, 1.55], "is_the_highest": true}], "a_sequence_of_hops_that_repeats": [1, 1], "at_the_highest_saddle": "Nearest to the guest are 3 O at 1.60 to 1.77 Å."}, "r2SCAN_as_relaxed_by_sites_in_the_supercell_eV": {"80": 1.7, "320": 1.63, "80, for the larger cell's form and saddle": 1.7}, "structures": {"about": "The cells are the host's r²SCAN ones. The atoms are those within 4.5 Å of the guest, in Å from it, as r²SCAN relaxed them. The saddle needn't lie beside the lowest form.", "space_group": "Ia-3 (206)", "conventional_cell_ang": [[9.835, 0.0, 0.0], [0.0, 9.835, 0.0], [0.0, 0.0, 9.835]], "supercell_ang": [[-9.835, 9.835, 9.835], [9.835, -9.835, 9.835], [9.835, 9.835, -9.835]], "lowest_form": ["Be 0.00 0.00 0.00", "O 0.88 0.89 -0.99", "O -0.88 0.89 0.99", "O -1.06 -0.94 -0.92", "O 1.06 -0.94 0.92", "Sc 0.00 -2.55 0.00", "Sc 0.00 2.59 0.00", "Sc 0.08 -0.43 -2.60", "Sc -0.08 -0.43 2.60", "Sc -2.58 -0.40 0.41", "Sc 2.58 -0.40 -0.41", "O 1.35 -1.81 -1.55", "O -1.34 -1.81 1.55", "O -1.29 3.17 -1.53", "O 1.29 3.17 1.53", "O -3.53 0.51 -1.16", "O 3.54 0.51 1.16", "O -1.26 0.98 -3.41", "O 1.26 0.98 3.41", "Sc 2.13 2.12 -2.47", "Sc -2.12 2.12 2.47", "O -1.39 3.60 1.17", "O 1.40 3.60 -1.17", "O -3.61 1.00 1.53", "O 3.62 1.00 -1.53", "O 1.44 0.58 -3.74", "O -1.44 0.58 3.74", "O -0.98 -3.94 -1.10", "O 0.99 -3.94 1.11", "Sc -2.79 2.05 -2.45", "Sc 2.80 2.05 2.46", "O -0.95 -1.71 -3.80", "O 0.96 -1.71 3.80", "Sc -2.15 -2.95 -2.55", "Sc 2.15 -2.95 2.56"], "highest_saddle": ["Be 0.00 0.00 0.00", "O 0.40 -1.55 0.09", "O -1.56 0.36 0.09", "O 0.39 0.35 -1.69", "O 0.19 0.45 2.07", "Sc -1.15 -1.18 -1.56", "Sc 1.77 -0.90 1.69", "Sc -0.85 2.09 1.32", "O 2.71 0.08 0.13", "O 0.47 2.69 -0.23", "Sc 2.02 1.64 -1.16", "O -2.18 -2.31 -0.25", "Sc -0.83 -2.94 1.28", "O -2.29 0.12 -2.57", "O 0.14 -2.23 -2.66", "Sc -3.30 -0.88 0.91", "Sc -2.91 1.63 -1.21", "O 0.50 -2.24 2.76", "O -2.20 -1.77 2.42", "Sc 1.66 -0.87 -3.24", "Sc 1.30 -3.35 -1.22", "O -2.23 3.11 0.11", "Sc -0.82 -0.86 3.71", "Sc -0.88 1.29 -3.69", "O 2.83 0.52 2.81", "O 0.56 3.16 2.44", "O 3.11 0.46 -2.56", "O 2.80 -2.24 -2.10", "O -1.75 2.78 -2.57", "O 3.16 2.77 0.21", "Sc 1.31 1.64 3.70", "Sc -0.81 4.10 -1.19", "Sc 4.12 -0.85 -1.18", "O 0.14 -4.40 0.18", "O -4.37 0.53 -0.24", "O -2.12 2.70 2.81", "Sc 4.12 1.26 1.28"]}, "warnings_in_any_run_including_those_set_aside": {"cutoff_below_recommended": "The cutoff of 420 eV is below the recommended 500 eV.", "neb_end_point": "The first end point is at least 1.557 eV higher than another geometry on the same side of the energy maximum, so the barrier from this end point is underestimated.", "lost_moment": "An atom or the cell lost its initial magnetic moment."}, "run_times": ["a first look at one charge, with several r²SCAN relaxations side by side, in our DFT code (81 atoms): 99 s on 16 vCPUs (AMD EPYC).", "a stretch of the search, which is many r²SCAN relaxations and elastic bands, in our DFT code, 2 runs (81 to 321 atoms): 2,767 to 3,183 s each on 16 vCPUs (AMD EPYC).", "r²SCAN single point, in our DFT code, 2 runs (81 atoms): 21 to 23 s each on 16 vCPUs (AMD EPYC).", "r²SCAN single point, at the higher cutoff and on the finer mesh, in our DFT code, 2 runs (321 atoms): 134 to 149 s each on 16 vCPUs (AMD EPYC).", "relaxations in r²SCAN and then in HSE06, in our DFT code (81 atoms): 70 s on 16 vCPUs (AMD EPYC).", "elastic bands in r²SCAN and then in HSE06, with their ends' relaxations, in our DFT code (81 atoms): 302 s on 16 vCPUs (AMD EPYC).", "HSE06 single point, in our DFT code (81 atoms): 51 s on 16 vCPUs (AMD EPYC).", "r²SCAN single points that test a closed shell against spin-polarised states, in our DFT code, 3 runs (81 to 321 atoms): 50 to 342 s each on 16 vCPUs (AMD EPYC)."]}